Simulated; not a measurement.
{"material": "amorphous Hf₀.₇Ga₀.₃O₁.₈₅ on Si₃Ge", "family": "amorphous insulators on silicon, germanium and other cubic channels", "design": {"channel": "Si3Ge", "host": "Hf", "guest": "Ga", "share": 0.3, "nitrogen": 0}, "what": "one periodic stack of amorphous Hf₀.₇Ga₀.₃O₁.₈₅ and Si₃Ge(001), with two interfaces", "formula": "Ga12Hf28Ge24O90Si64", "method": "A stack is periodic, with two abrupt interfaces on Si₃Ge(001), and has no native oxide, interlayer, hydrogen or fixed charge. The insulator has just enough extra anions to take the electrons of the faces' cut bonds. The channel is an unstrained, ordered cell of eight atoms, and not a random alloy. The insulator was melted and quenched between the faces by the learned potential PET-MAD, with every mass set to 25 u, under restraints that keep the channel whole, its back bonds free of anions, the anions apart and the film unpolarised. Then r²SCAN relaxed it for up to about eight steps at one k-point, with the channel's inner planes held, and lined up the two sides by the potentials at their atoms. The insulator's edges are medians over 6 cells of the glass alone, which PET-MAD quenched and r²SCAN relaxed. They are from PBE0 with 1/ε∞ of exact exchange, in one snapshot of PET-MAD's zero-point and 300 K vibrations. The channel's edges are HSE06's at r²SCAN's lattice, with the valence edge raised as spin–orbit coupling raises r²SCAN's. The code is our DFT code, but for the channel's lattice and spin–orbit shift and the glass's ε∞, which are VASP's.", "check_against_measurements": {"summary": "This method failed its check, against internal photoemission from one group on 12 channels and photoemission from seven groups on silicon. Between channels, a change in the insulator's conduction edge over the channel's valence edge was 0.68 eV off (root mean square), where 0.5 was allowed and predicting no change gives 0.70. A change of insulator was 0.69 eV off for electrons, against 0.64, and 0.87 for holes, against 0.92. Without silica, both were about twice as far off as predicting no change. Against internal photoemission, the conduction edges of insulators other than silica lay 0.5 eV too low on silicon, on average, and 0.5 eV too high on germanium. Barriers for holes were 0.7 eV too high on average, and Al₂O₃'s and HfO₂'s on silicon 0.9 to 2.3 eV too high. Nine of the alloy channels weren't compared, SiGe among them. The channel's gap, which the barrier for electrons subtracts, is unchecked, as are the density, the permittivity and the bonds.", "properties": {}}, "caveats": ["The potential feels no long-range field, and it sets where the ions near the interface end up, and so the interface's dipole. Melting eight pairs again in r²SCAN moved their mean barriers by up to 0.7 eV, and the standard errors leave that out.", "A stack has a gap if r²SCAN gives it over 0.3 eV at its one k-point. The others are averaged in, and the mean is unsound if they are the majority.", "By our own rule, a cell is partly crystallised if its cations' strongest Bragg peak is over half a perfect crystal's. Glassy ones have 0.15 to 0.4 of it, and some lie between.", "The hybrid's gaps of these glasses can miss those of real films by about 2 eV either way. Silica's is 9.9 eV against a measured 8.9 (Afanas'ev and Stesmans, 2000)."], "against_photoemission": "This very pair wasn't compared. In the check's HfO₂ on Si, the insulator's conduction edge over the channel's valence edge is 0.65 eV below the median of 3 series of measurements (whose values span 0.1 eV), and the barrier for holes is 1.12 eV above the median of 6 series of measurements (whose values span 0.6 eV). In the check's Hf₀.₇Si₀.₃O₂ on Si, the insulator's conduction edge over the channel's valence edge is 0.37 eV below the median of 2 series of measurements (whose values span 0.5 eV), and the barrier for holes is 1.20 eV above the median of 2 series of measurements (whose values span 0.6 eV). In the check's Hf₀.₉Si₀.₁O₂ on Si, the insulator's conduction edge over the channel's valence edge is 0.25 eV below one group's measured value, and the barrier for holes is 0.63 eV above one group's measured value. This design may miss by another amount.", "this_stack": {"electron_barrier_ev": 1.883, "hole_barrier_ev": 3.17, "r2scan_gap_at_one_k_point_ev": 1.172}, "mean_of_all_stacks": {"electron_barrier_ev": 1.527, "hole_barrier_ev": 3.525, "percent_with_a_gap": 70.0}, "partly_crystallised": false, "strongest_bragg_peak_of_the_cations": 0.237, "mean_atom_of_the_channel_faces": {"bonds_to_insulator_anions": 2.0, "bonds_to_insulator_cations": 0.0, "bonds_along_the_face": 0.0, "share_with_under_four_bonds": 0.0}, "largest_force_left_ev_angstrom": 0.414, "quench_ps": 13.8, "structure_from_learned_potential": {"lattice_angstrom": [[10.99, 0.0, 0.0], [0.0, 10.99, 0.0], [0.0, 0.0, 30.595]], "sites_fractional": [["Si", 0.0133, 0.0324, 0.457], ["Si", 0.2382, 0.2187, 0.4497], ["Si", 0.9894, 0.4829, 0.4405], ["Si", 0.2778, 0.7762, 0.4463], ["Si", 0.4749, 0.989, 0.4506], ["Si", 0.7885, 0.2811, 0.4435], ["Si", 0.5053, 0.5316, 0.458], ["Si", 0.7321, 0.7217, 0.4506], ["Ge", 0.1315, 0.3624, 0.4037], ["Si", 0.3709, 0.1177, 0.4019], ["Ge", 0.1139, 0.8777, 0.4101], ["Si", 0.3797, 0.6293, 0.4046], ["Ge", 0.613, 0.3759, 0.4111], ["Si", 0.8864, 0.1299, 0.4034], ["Ge", 0.627, 0.8771, 0.4097], ["Si", 0.8724, 0.6254, 0.4023], ["Si", 0.0037, 0.2492, 0.3569], ["Ge", 0.2432, 0.9945, 0.3588], ["Si", 0.9986, 0.7513, 0.3604], ["Ge", 0.2531, 0.5008, 0.3603], ["Si", 0.4978, 0.249, 0.3611], ["Ge", 0.752, 0.0014, 0.3614], ["Si", 0.5046, 0.7534, 0.3601], ["Ge", 0.7428, 0.497, 0.3599], ["Si", 0.1236, 0.1264, 0.3143], ["Si", 0.3764, 0.3736, 0.3143], ["Si", 0.1236, 0.6264, 0.3143], ["Si", 0.3764, 0.8736, 0.3143], ["Si", 0.6236, 0.1264, 0.3143], ["Si", 0.8764, 0.3736, 0.3143], ["Si", 0.6236, 0.6264, 0.3143], ["Si", 0.8764, 0.8736, 0.3143], ["Si", 0.9986, 0.0014, 0.2704], ["Si", 0.2514, 0.2486, 0.2704], ["Si", 0.9986, 0.5014, 0.2704], ["Si", 0.2514, 0.7486, 0.2704], ["Si", 0.4986, 0.0014, 0.2704], ["Si", 0.7514, 0.2486, 0.2704], ["Si", 0.4986, 0.5014, 0.2704], ["Si", 0.7514, 0.7486, 0.2704], ["Ge", 0.1236, 0.3736, 0.2255], ["Si", 0.3764, 0.1264, 0.2255], ["Ge", 0.1236, 0.8736, 0.2255], ["Si", 0.3764, 0.6264, 0.2255], ["Ge", 0.6236, 0.3736, 0.2255], ["Si", 0.8764, 0.1264, 0.2255], ["Ge", 0.6236, 0.8736, 0.2255], ["Si", 0.8764, 0.6264, 0.2255], ["Si", 0.9986, 0.2486, 0.1796], ["Ge", 0.2514, 0.0014, 0.1796], ["Si", 0.9986, 0.7486, 0.1796], ["Ge", 0.2514, 0.5014, 0.1796], ["Si", 0.4986, 0.2486, 0.1796], ["Ge", 0.7514, 0.0014, 0.1796], ["Si", 0.4986, 0.7486, 0.1796], ["Ge", 0.7514, 0.5014, 0.1796], ["Si", 0.1236, 0.1264, 0.1347], ["Si", 0.3764, 0.3736, 0.1347], ["Si", 0.1236, 0.6264, 0.1347], ["Si", 0.3764, 0.8736, 0.1347], ["Si", 0.6236, 0.1264, 0.1347], ["Si", 0.8764, 0.3736, 0.1347], ["Si", 0.6236, 0.6264, 0.1347], ["Si", 0.8764, 0.8736, 0.1347], ["Si", 0.9972, 0.0009, 0.0901], ["Si", 0.2556, 0.2455, 0.0888], ["Si", 0.0025, 0.496, 0.09], ["Si", 0.2537, 0.7509, 0.0898], ["Si", 0.5031, 0.9947, 0.0895], ["Si", 0.7539, 0.2489, 0.0887], ["Si", 0.4952, 0.5029, 0.089], ["Si", 0.7531, 0.7509, 0.0907], ["Ge", 0.1296, 0.3715, 0.0428], ["Si", 0.3816, 0.1162, 0.044], ["Ge", 0.1134, 0.8646, 0.0462], ["Si", 0.3857, 0.6411, 0.042], ["Ge", 0.6123, 0.3645, 0.0452], ["Si", 0.8887, 0.1309, 0.0419], ["Ge", 0.6266, 0.8667, 0.0423], ["Si", 0.8825, 0.6294, 0.0481], ["Si", 0.0439, 0.2199, 0.9948], ["Ge", 0.2359, 0.9955, 0.0011], ["Si", 0.0154, 0.724, 0.9967], ["Ge", 0.2385, 0.5287, 0.0009], ["Si", 0.5175, 0.2171, 0.9963], ["Ge", 0.7423, 0.0152, 0.9994], ["Si", 0.5374, 0.7273, 0.9895], ["Ge", 0.7374, 0.5134, 0.009], ["O", 0.0248, 0.0142, 0.8998], ["Hf", 0.7829, 0.4904, 0.6665], ["Hf", 0.7412, 0.2949, 0.5459], ["O", 0.0797, 0.5418, 0.4764], ["Hf", 0.3579, 0.6676, 0.5481], ["Ga", 0.6882, 0.0866, 0.8994], ["O", 0.5556, 0.2872, 0.7465], ["O", 0.4179, 0.4783, 0.696], ["O", 0.2539, 0.9687, 0.6461], ["Ga", 0.4901, 0.0767, 0.7352], ["Hf", 0.4076, 0.3935, 0.909], ["O", 0.8101, 0.599, 0.6146], ["O", 0.8758, 0.1024, 0.7941], ["O", 0.9849, 0.1667, 0.6484], ["O", 0.4575, 0.1668, 0.6857], ["O", 0.0392, 0.6725, 0.6366], ["O", 0.129, 0.1927, 0.8182], ["O", 0.6224, 0.6239, 0.4617], ["O", 0.9804, 0.3001, 0.863], ["Hf", 0.8848, 0.8634, 0.9005], ["Ga", 0.8475, 0.2253, 0.6291], ["O", 0.054, 0.25, 0.7376], ["Hf", 0.7471, 0.6563, 0.5546], ["Hf", 0.2816, 0.4264, 0.6443], ["O", 0.7361, 0.7419, 0.8902], ["O", 0.5713, 0.487, 0.813], ["O", 0.1736, 0.675, 0.5691], ["O", 0.8527, 0.6323, 0.7065], ["O", 0.6895, 0.4769, 0.5433], ["O", 0.3888, 0.1222, 0.7823], ["Hf", 0.5834, 0.845, 0.8846], ["O", 0.2265, 0.6151, 0.8013], ["O", 0.7498, 0.9577, 0.8641], ["O", 0.2734, 0.3725, 0.7814], ["Hf", 0.3008, 0.5246, 0.7498], ["O", 0.5589, 0.4884, 0.9043], ["Hf", 0.8596, 0.3529, 0.9163], ["O", 0.1863, 0.5217, 0.6995], ["O", 0.3282, 0.1405, 0.5692], ["O", 0.2629, 0.0654, 0.8746], ["Hf", 0.874, 0.964, 0.5619], ["O", 0.4576, 0.2789, 0.8545], ["O", 0.5148, 0.7045, 0.849], ["O", 0.5306, 0.021, 0.8989], ["Ga", 0.5001, 0.8243, 0.7705], ["O", 0.3663, 0.5379, 0.5939], ["O", 0.9673, 0.4436, 0.6684], ["Ga", 0.8988, 0.4983, 0.8226], ["O", 0.7939, 0.6177, 0.8076], ["O", 0.4446, 0.5256, 0.5078], ["O", 0.5119, 0.7882, 0.9423], ["O", 0.7758, 0.9798, 0.9428], ["O", 0.642, 0.0281, 0.7413], ["O", 0.8687, 0.3632, 0.5901], ["O", 0.55, 0.7418, 0.6554], ["Hf", 0.7345, 0.9992, 0.7951], ["Hf", 0.1688, 0.433, 0.8388], ["O", 0.9535, 0.7897, 0.9548], ["Hf", 0.0413, 0.6397, 0.703], ["O", 0.8269, 0.4445, 0.9689], ["O", 0.5077, 0.0096, 0.6163], ["O", 0.4167, 0.9145, 0.7274], ["O", 0.7346, 0.2962, 0.6661], ["Ga", 0.0568, 0.2841, 0.6796], ["Hf", 0.2192, 0.1872, 0.7628], ["O", 0.8834, 0.3901, 0.46], ["O", 0.0275, 0.4355, 0.7899], ["O", 0.6115, 0.4709, 0.6318], ["Ga", 0.3525, 0.6629, 0.845], ["O", 0.7954, 0.3506, 0.7974], ["O", 0.5085, 0.0595, 0.4954], ["O", 0.943, 0.9908, 0.5021], ["O", 0.0443, 0.5627, 0.8565], ["Hf", 0.5455, 0.8405, 0.6039], ["O", 0.626, 0.1225, 0.9841], ["Hf", 0.107, 0.1815, 0.889], ["O", 0.253, 0.9084, 0.9527], ["Ga", 0.8035, 0.7126, 0.7592], ["Ga", 0.074, 0.6977, 0.8205], ["O", 0.8085, 0.4787, 0.8742], ["Hf", 0.3636, 0.1114, 0.6297], ["Hf", 0.1605, 0.814, 0.6181], ["O", 0.2219, 0.3213, 0.8891], ["O", 0.0244, 0.6995, 0.7635], ["Hf", 0.9534, 0.2567, 0.7942], ["O", 0.761, 0.2165, 0.4904], ["O", 0.4555, 0.263, 0.9524], ["O", 0.5575, 0.2794, 0.55], ["O", 0.628, 0.1416, 0.8303], ["O", 0.1482, 0.1225, 0.9783], ["O", 0.1858, 0.0316, 0.7371], ["O", 0.0068, 0.262, 0.9449], ["Hf", 0.6543, 0.5755, 0.8606], ["O", 0.1281, 0.1254, 0.4674], ["O", 0.1181, 0.6277, 0.9804], ["Hf", 0.9912, 0.5217, 0.6013], ["O", 0.4298, 0.3244, 0.6248], ["O", 0.7861, 0.7516, 0.4988], ["O", 0.5332, 0.9207, 0.8185], ["O", 0.8008, 0.1291, 0.5796], ["O", 0.3805, 0.8756, 0.4626], ["O", 0.6328, 0.7407, 0.746], ["Hf", 0.5528, 0.3321, 0.6837], ["Hf", 0.521, 0.4485, 0.5773], ["O", 0.3273, 0.2685, 0.4876], ["O", 0.0207, 0.9042, 0.5912], ["O", 0.4143, 0.6726, 0.752], ["O", 0.0317, 0.813, 0.8617], ["O", 0.172, 0.7804, 0.6867], ["O", 0.1433, 0.4303, 0.6039], ["O", 0.7353, 0.8481, 0.5784], ["O", 0.3593, 0.809, 0.5886], ["O", 0.2399, 0.7187, 0.4948], ["O", 0.9405, 0.6179, 0.5462], ["O", 0.8311, 0.8617, 0.7779], ["Ga", 0.0857, 0.6546, 0.5178], ["O", 0.3158, 0.4808, 0.9552], ["Hf", 0.5432, 0.6323, 0.7054], ["Hf", 0.4429, 0.1026, 0.8467], ["Hf", 0.6148, 0.3165, 0.8053], ["O", 0.6542, 0.4912, 0.7126], ["O", 0.2256, 0.2697, 0.6715], ["O", 0.6384, 0.6218, 0.983], ["Hf", 0.1843, 0.9087, 0.8938], ["Ga", 0.4265, 0.1803, 0.5248], ["O", 0.7365, 0.2356, 0.9091], ["Ga", 0.2569, 0.9157, 0.7063], ["O", 0.3208, 0.5142, 0.8652], ["O", 0.2828, 0.8061, 0.8556], ["O", 0.5554, 0.6839, 0.5613]]}, "structure_after_r2scan": {"lattice_angstrom": [[10.99, 0.0, 0.0], [0.0, 10.99, 0.0], [0.0, 0.0, 30.595]], "sites_fractional": [["Si", 0.0134, 0.0357, 0.4527], ["Si", 0.2376, 0.2191, 0.4506], ["Si", 0.991, 0.4846, 0.4439], ["Si", 0.2787, 0.7792, 0.448], ["Si", 0.4749, 0.9902, 0.4502], ["Si", 0.7883, 0.2852, 0.4435], ["Si", 0.5163, 0.5471, 0.4607], ["Si", 0.7395, 0.7384, 0.4529], ["Ge", 0.1336, 0.368, 0.4055], ["Si", 0.3721, 0.1216, 0.4027], ["Ge", 0.1161, 0.8781, 0.41], ["Si", 0.3856, 0.6358, 0.4065], ["Ge", 0.615, 0.3837, 0.4127], ["Si", 0.8861, 0.1367, 0.402], ["Ge", 0.6275, 0.8814, 0.4095], ["Si", 0.8759, 0.6305, 0.4057], ["Si", 0.0078, 0.2541, 0.3568], ["Ge", 0.2458, 0.9968, 0.3588], ["Si", 0.9997, 0.7517, 0.3604], ["Ge", 0.2572, 0.5041, 0.361], ["Si", 0.4997, 0.2525, 0.3615], ["Ge", 0.7542, 0.0044, 0.3605], ["Si", 0.5064, 0.7555, 0.3597], ["Ge", 0.7463, 0.5023, 0.361], ["Si", 0.1236, 0.1264, 0.3143], ["Si", 0.3764, 0.3736, 0.3143], ["Si", 0.1236, 0.6264, 0.3143], ["Si", 0.3764, 0.8736, 0.3143], ["Si", 0.6236, 0.1264, 0.3143], ["Si", 0.8764, 0.3736, 0.3143], ["Si", 0.6236, 0.6264, 0.3143], ["Si", 0.8764, 0.8736, 0.3143], ["Si", 0.9986, 0.0014, 0.2704], ["Si", 0.2514, 0.2486, 0.2704], ["Si", 0.9986, 0.5014, 0.2704], ["Si", 0.2514, 0.7486, 0.2704], ["Si", 0.4986, 0.0014, 0.2704], ["Si", 0.7514, 0.2486, 0.2704], ["Si", 0.4986, 0.5014, 0.2704], ["Si", 0.7514, 0.7486, 0.2704], ["Ge", 0.1236, 0.3736, 0.2255], ["Si", 0.3764, 0.1264, 0.2255], ["Ge", 0.1236, 0.8736, 0.2255], ["Si", 0.3764, 0.6264, 0.2255], ["Ge", 0.6236, 0.3736, 0.2255], ["Si", 0.8764, 0.1264, 0.2255], ["Ge", 0.6236, 0.8736, 0.2255], ["Si", 0.8764, 0.6264, 0.2255], ["Si", 0.9986, 0.2486, 0.1796], ["Ge", 0.2514, 0.0014, 0.1796], ["Si", 0.9986, 0.7486, 0.1796], ["Ge", 0.2514, 0.5014, 0.1796], ["Si", 0.4986, 0.2486, 0.1796], ["Ge", 0.7514, 0.0014, 0.1796], ["Si", 0.4986, 0.7486, 0.1796], ["Ge", 0.7514, 0.5014, 0.1796], ["Si", 0.1236, 0.1264, 0.1347], ["Si", 0.3764, 0.3736, 0.1347], ["Si", 0.1236, 0.6264, 0.1347], ["Si", 0.3764, 0.8736, 0.1347], ["Si", 0.6236, 0.1264, 0.1347], ["Si", 0.8764, 0.3736, 0.1347], ["Si", 0.6236, 0.6264, 0.1347], ["Si", 0.8764, 0.8736, 0.1347], ["Si", 0.9939, 0.0028, 0.0904], ["Si", 0.2492, 0.25, 0.0881], ["Si", 0.9992, 0.499, 0.0893], ["Si", 0.2493, 0.7538, 0.0895], ["Si", 0.4972, 0.9982, 0.0901], ["Si", 0.7487, 0.2523, 0.0895], ["Si", 0.4906, 0.5047, 0.0897], ["Si", 0.7515, 0.7515, 0.0912], ["Ge", 0.1216, 0.3748, 0.0401], ["Si", 0.3719, 0.1175, 0.0439], ["Ge", 0.1059, 0.8663, 0.0453], ["Si", 0.3778, 0.6402, 0.0421], ["Ge", 0.605, 0.3656, 0.046], ["Si", 0.88, 0.134, 0.0431], ["Ge", 0.6173, 0.8647, 0.0448], ["Si", 0.8763, 0.6307, 0.0467], ["Si", 0.0253, 0.2243, 0.9941], ["Ge", 0.2232, 0.0018, 0.0007], ["Si", 0.0053, 0.728, 0.9948], ["Ge", 0.2322, 0.533, 0.9987], ["Si", 0.505, 0.2212, 0.9977], ["Ge", 0.7311, 0.0147, 0.0048], ["Si", 0.5286, 0.7273, 0.9919], ["Ge", 0.7274, 0.5142, 0.0101], ["O", 0.9953, 0.0181, 0.9009], ["Hf", 0.7602, 0.4861, 0.6655], ["Hf", 0.7249, 0.2863, 0.545], ["O", 0.079, 0.5385, 0.4817], ["Hf", 0.3613, 0.6885, 0.5516], ["Ga", 0.6442, 0.0843, 0.9167], ["O", 0.523, 0.2595, 0.7408], ["O", 0.4068, 0.4733, 0.699], ["O", 0.2304, 0.9358, 0.642], ["Ga", 0.4562, 0.0919, 0.7333], ["Hf", 0.3874, 0.3883, 0.9064], ["O", 0.7924, 0.5861, 0.6111], ["O", 0.8437, 0.1067, 0.7884], ["O", 0.9732, 0.1645, 0.6479], ["O", 0.433, 0.1511, 0.6755], ["O", 0.0116, 0.6604, 0.6367], ["O", 0.1018, 0.2226, 0.8171], ["O", 0.6388, 0.6357, 0.4728], ["O", 0.9314, 0.2822, 0.8644], ["Hf", 0.852, 0.8669, 0.8997], ["Ga", 0.8316, 0.2031, 0.6253], ["O", 0.0023, 0.2649, 0.7396], ["Hf", 0.7432, 0.6441, 0.55], ["Hf", 0.2662, 0.4353, 0.6465], ["O", 0.7079, 0.7453, 0.8854], ["O", 0.5346, 0.504, 0.7974], ["O", 0.1742, 0.716, 0.5719], ["O", 0.8235, 0.6337, 0.708], ["O", 0.6855, 0.4667, 0.5409], ["O", 0.3421, 0.1256, 0.779], ["Hf", 0.5528, 0.8475, 0.8851], ["O", 0.2053, 0.6181, 0.7979], ["O", 0.7095, 0.9736, 0.8693], ["O", 0.2515, 0.3827, 0.7784], ["Hf", 0.2879, 0.5367, 0.7469], ["O", 0.5469, 0.461, 0.8902], ["Hf", 0.8213, 0.3461, 0.9157], ["O", 0.1705, 0.5547, 0.6987], ["O", 0.3575, 0.107, 0.5729], ["O", 0.2251, 0.0603, 0.871], ["Hf", 0.8403, 0.948, 0.5489], ["O", 0.4167, 0.2745, 0.8508], ["O", 0.4847, 0.6964, 0.8561], ["O", 0.4923, 0.0247, 0.8994], ["Ga", 0.4847, 0.8514, 0.7633], ["O", 0.3512, 0.555, 0.5944], ["O", 0.9411, 0.4385, 0.6674], ["Ga", 0.8979, 0.5289, 0.8358], ["O", 0.7743, 0.6037, 0.807], ["O", 0.4445, 0.54, 0.5086], ["O", 0.5004, 0.7958, 0.9461], ["O", 0.7541, 0.9733, 0.9481], ["O", 0.586, 0.9917, 0.7478], ["O", 0.8624, 0.3454, 0.5868], ["O", 0.5635, 0.6976, 0.6681], ["Hf", 0.7053, 0.009, 0.8004], ["Hf", 0.1541, 0.4265, 0.8357], ["O", 0.9417, 0.7933, 0.9526], ["Hf", 0.0112, 0.649, 0.7049], ["O", 0.8073, 0.43, 0.9713], ["O", 0.5532, 0.9715, 0.6299], ["O", 0.3731, 0.9248, 0.7224], ["O", 0.7137, 0.2765, 0.6597], ["Ga", 0.0253, 0.2868, 0.6815], ["Hf", 0.1807, 0.2096, 0.7568], ["O", 0.8841, 0.3906, 0.4622], ["O", 0.9908, 0.4402, 0.7974], ["O", 0.6022, 0.4549, 0.6295], ["Ga", 0.3269, 0.6617, 0.8434], ["O", 0.7362, 0.34, 0.8025], ["O", 0.5159, 0.0612, 0.4942], ["O", 0.9388, 0.9945, 0.4965], ["O", 0.0464, 0.574, 0.8604], ["Hf", 0.5725, 0.8004, 0.6158], ["O", 0.6114, 0.1204, 0.9828], ["Hf", 0.0753, 0.1848, 0.8865], ["O", 0.233, 0.9167, 0.9512], ["Ga", 0.8025, 0.7218, 0.7664], ["Ga", 0.0735, 0.7129, 0.8239], ["O", 0.7893, 0.493, 0.8795], ["Hf", 0.3866, 0.0307, 0.6267], ["Hf", 0.0966, 0.817, 0.6201], ["O", 0.1919, 0.3243, 0.8906], ["O", 0.9898, 0.7027, 0.7687], ["Hf", 0.9029, 0.271, 0.7964], ["O", 0.7508, 0.2162, 0.4887], ["O", 0.4437, 0.2693, 0.9536], ["O", 0.5422, 0.2817, 0.5503], ["O", 0.5765, 0.1391, 0.8202], ["O", 0.1316, 0.1276, 0.9794], ["O", 0.1453, 0.0584, 0.7276], ["O", 0.9769, 0.2599, 0.9448], ["Hf", 0.6295, 0.5762, 0.8516], ["O", 0.1274, 0.1254, 0.4664], ["O", 0.1115, 0.6342, 0.9794], ["Hf", 0.9685, 0.5013, 0.6001], ["O", 0.4066, 0.3427, 0.6237], ["O", 0.7917, 0.7844, 0.5014], ["O", 0.475, 0.9121, 0.8223], ["O", 0.7807, 0.1127, 0.5748], ["O", 0.38, 0.8795, 0.4654], ["O", 0.6223, 0.7431, 0.7581], ["Hf", 0.5326, 0.3216, 0.6766], ["Hf", 0.5062, 0.4564, 0.5761], ["O", 0.3179, 0.261, 0.4924], ["O", 0.9741, 0.9043, 0.5864], ["O", 0.3966, 0.6855, 0.751], ["O", 0.9933, 0.819, 0.8613], ["O", 0.0939, 0.809, 0.6908], ["O", 0.1314, 0.4345, 0.6044], ["O", 0.7288, 0.8217, 0.58], ["O", 0.4056, 0.8295, 0.5875], ["O", 0.2401, 0.7201, 0.4965], ["O", 0.9401, 0.6161, 0.5473], ["O", 0.8013, 0.8634, 0.7942], ["Ga", 0.0911, 0.6557, 0.5218], ["O", 0.3119, 0.4938, 0.9518], ["Hf", 0.5508, 0.6101, 0.7246], ["Hf", 0.4058, 0.0928, 0.843], ["Hf", 0.5595, 0.3174, 0.8017], ["O", 0.642, 0.4543, 0.7128], ["O", 0.1944, 0.3062, 0.6871], ["O", 0.6271, 0.6203, 0.9824], ["Hf", 0.147, 0.9108, 0.8955], ["Ga", 0.4262, 0.1732, 0.5254], ["O", 0.694, 0.2338, 0.9067], ["Ga", 0.2117, 0.9268, 0.7049], ["O", 0.3057, 0.5077, 0.8609], ["O", 0.2271, 0.7887, 0.8555], ["O", 0.5588, 0.6547, 0.569]]}, "definitions": "The barrier for holes is the channel's valence edge less the insulator's, and that for electrons is the insulator's conduction edge less the channel's. By our own rule, the glass's valence edge passes over one filled level for every 20 anions, which in oxides usually puts it 0.2 to 0.7 eV under the highest, and with nitrogen can put it further. Its conduction edge passes over up to as many empty levels that are spread over fewer than ten atoms.", "run_times": ["r²SCAN and HSE06 on the channel's crystal in our DFT code (8 atoms): 120 s on 16 vCPUs (Intel Xeon).", "melt, quench and vibrations of the glass with PET-MAD, 6 runs (114 atoms): 1,248 to 3,515 s each on 4 vCPUs (AMD EPYC, Intel Xeon).", "r²SCAN relaxation of the glass in our DFT code, 6 runs (114 atoms): 141 to 385 s each on 16 vCPUs (AMD EPYC).", "levels of the glass in our DFT code, once with HSE06 and twice with dielectric-dependent PBE0, 6 runs (114 atoms): 635 to 1,113 s each on 16 vCPUs (AMD EPYC, Intel Xeon).", "melt and quench of the insulator on the channel with PET-MAD, 10 runs (218 atoms): 560 to 1,276 s each on 16 vCPUs (AMD EPYC, Intel Xeon).", "r²SCAN relaxation of the stack in our DFT code, 10 runs (218 atoms): 152 to 430 s each on 16 vCPUs (AMD EPYC, Intel Xeon)."]}